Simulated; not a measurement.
{"material": "Al0.83Sc0.17N with La on 8.33% of the cation sites, stress-free", "series": ["Wurtzites with 4 La on cation sites, in a cell of 48 formula units, stress-free: the host changes", "Al0.83Sc0.17N with 4 X on cation sites, in a cell of 48 formula units, stress-free: the element X changes", "Al0.83Sc0.17N with n La on cation sites, in a cell of 48 formula units, stress-free: the number n changes"], "method": "Plane-wave PAW DFT in our DFT code, with static nuclei, in a neutral periodic cell of 48 formula units, Al36Sc8La4N48. Structures were searched with the learned potential PET-MAD, which also proposed the steps, and relaxed on r²SCAN+rVV10's forces at the k-point (¼, ¼, ¼). Values in r²SCAN, PBEsol and LDA are each relaxed again in that functional, on its own lattice, and HSE06's are single points on the r²SCAN+rVV10 structures. Energies, gaps and charges are taken on four k-points that include Γ, after a search for lower electronic states, which also tries spin in the main method, and in the others if the gap is narrow. A gap is between the last filled and the first empty level there, a defect's included. The smooth cutoff is centred at 570 eV, or 510 eV in HSE06. The cell's size and c/a are free, and it keeps its hexagonal shape. The cations are in one fixed quasi-random arrangement. Coordinations are Hoppe's effective ones, with their weighted bond lengths. The dopants' and vacancies' sites aren't searched again in the reversed state, so it can differ in energy. Uniform reversal is a climbing elastic band on which the columns of atoms along c are held in step. The atoms are otherwise free. A barrier is its top over the starting state. That top wasn't tested for a second unstable direction, so a lower way may lie beside it. The polarisation is half the charge that a reversal moves along c, by Berry phases. Those phases, and the images' and the reversed state's energies, are at (¼, ¼, ¼). The steepest slope is the field along c at which the band's own path would run downhill throughout. Nothing is relaxed in a field, so it only estimates the intrinsic coercive field. Real films switch by nuclei and moving walls, at lower fields. The free path holds no atoms, and its barrier depends on the cell's size. It was searched with PET-MAD, on which its way between the saddles rests. The other methods have only the saddle that is highest in the main one.", "known_errors": ["The checks against measurements give mean differences, for r²SCAN+rVV10 unless another method is named. Our marks were set beforehand. A value's is in brackets, and changes between compositions or stresses have to be within 50% of their size, with 80% going the right way.", "The polarisation, against the remanent one of AlScN, AlBN, AlYN, AlGdN, GaScN and ZnMgO films: 7% off on 15 values (mark 10%); the changes are 37% off; 6 of 6 go the right way. This met our marks.", "The steepest slope of a uniform reversal's energy against its polarisation, in stress-free cells, against alloy films' coercive fields: 4.0 times as large on 9 values (mark 50%). This missed our marks. In clamped AlScN it's 6 times. Films switch by nuclei and moving walls.", "That slope's relative changes, against those of coercive fields: the changes are 39% off; 12 of 14 go the right way. This met our marks.", "Barriers have no measured values. Other dopants weren't checked, nor the effects of vacancies.", "VASP's r²SCAN+rVV10 differs by 1% on 6 barriers (of 228 meV per formula unit on average).", "In undoped crystals, on 24 barriers (of 409 meV per formula unit on average), the differences from the RPA are 3% for r²SCAN+rVV10, 4% for r²SCAN, 8% for PBEsol, 4% for LDA and 2% for HSE06.", "The free path is searched twice, the second time harder, and the lower sound one is kept. ", "Our DFT code warns that the Berry phases' mesh is coarse, but 2×2×4 k-points changed 7 polarisations by 0.2% at most.", "Another quasi-random arrangement of the dopants changed 12 uniform barriers by 4% on average, and 19 meV per formula unit at most."], "starting_state": {"r²SCAN+rVV10": {"a_A": 3.256, "c_A": 5.09, "c_over_a": 1.563, "mean_u": 0.3894, "least_and_most_buckling_of_a_column_A": [0.21, 0.68], "volume_per_cation_site_A3": 23.37, "by_element": {"Al": {"coordination": 3.9, "bond_A": 1.912, "bader_charge_e": 2.49}, "La": {"coordination": 4.0, "bond_A": 2.312, "bader_charge_e": 1.78}, "Sc": {"coordination": 3.9, "bond_A": 2.081, "bader_charge_e": 1.88}, "N": {"coordination": 3.6, "bond_A": 1.938, "bader_charge_e": -2.33}}}, "gap_eV": {"r²SCAN+rVV10": 2.89, "HSE06": 3.73}}, "uniform_reversal": {"by the layered hexagonal structure": {"motion": "Each buckled layer flattens, and buckles the other way.", "barrier_meV_per_formula_unit": {"r²SCAN+rVV10": 209.7, "r²SCAN": 218.3, "PBEsol": 162.9, "LDA": 161.0, "HSE06": 205.4}, "polarisation_uC_per_cm2": {"r²SCAN+rVV10": 116.2, "r²SCAN": 116.2, "PBEsol": 114.8, "LDA": 116.4}, "steepest_slope_as_a_field_there_and_back_MV_per_cm": {"r²SCAN+rVV10": [24.8, 26.5], "r²SCAN": [25.9, 27.8], "PBEsol": [19.7, 21.4], "LDA": [19.7, 21.7]}, "reversed_state's_energy_meV_per_formula_unit": {"r²SCAN+rVV10": 6.8, "r²SCAN": 6.3, "PBEsol": 5.9, "LDA": 6.8}, "r²SCAN+rVV10": {"anions'_mean_travel_against_the_cations_A": 1.138, "effective_charge_of_an_anion_over_that_travel_e": -2.98, "images": {"charge_switched_uC_per_cm2": [0.0, 6.5, 16.2, 30.6, 51.8, 81.4, 117.8, 154.6, 183.0, 203.1, 217.3, 226.9, 232.4], "energy_meV_per_formula_unit": [0.0, 10.4, 42.6, 93.7, 153.0, 196.9, 209.7, 197.9, 158.9, 103.1, 49.2, 15.9, 6.8], "largest_force_left_eV_per_A": 0.08}}, "top": {"r²SCAN+rVV10": {"a_A": 3.453, "c_A": 4.343, "c_over_a": 1.258, "mean_u": 0.5023, "least_and_most_buckling_of_a_column_A": [-0.03, 0.01], "volume_per_cation_site_A3": 22.42, "by_element": {"Al": {"coordination": 4.3, "bond_A": 1.967, "bader_charge_e": 2.5}, "La": {"coordination": 4.9, "bond_A": 2.337, "bader_charge_e": 1.76}, "Sc": {"coordination": 4.7, "bond_A": 2.11, "bader_charge_e": 1.88}, "N": {"coordination": 4.2, "bond_A": 1.996, "bader_charge_e": -2.33}}}, "gap_eV": {"r²SCAN+rVV10": 1.93, "HSE06": 2.67}}}}, "lowest_free_path_found": {"search": "PET-MAD relaxed 10 paths, towards 1 reversed state. The one that was kept, by its r²SCAN+rVV10 top, began as the route by the layered hexagonal structure, taken by single columns. It has 19 high summits in PET-MAD, of which r²SCAN+rVV10 refined 1.", "barrier_meV_per_formula_unit": {"r²SCAN+rVV10": 55.8, "r²SCAN": 51.3, "PBEsol": 55.8, "LDA": 59.6, "HSE06": 50.5}, "r²SCAN+rVV10": {"barrier_eV_per_cell": 2.68, "barrier_over_the_lowest_uniform_one": 0.27, "columns_at_the_top": {"under a fifth of the way": 12, "on their way": 2, "over four fifths of the way": 10}}, "top": {"r²SCAN+rVV10": {"a_A": 3.259, "c_A": 5.192, "c_over_a": 1.593, "mean_u": 0.4864, "least_and_most_buckling_of_a_column_A": [-0.74, 0.74], "volume_per_cation_site_A3": 23.88, "by_element": {"Al": {"coordination": 3.9, "bond_A": 1.904, "bader_charge_e": 2.49}, "La": {"coordination": 4.1, "bond_A": 2.324, "bader_charge_e": 1.8}, "Sc": {"coordination": 3.9, "bond_A": 2.086, "bader_charge_e": 1.89}, "N": {"coordination": 3.6, "bond_A": 1.93, "bader_charge_e": -2.33}}}, "gap_eV": {"r²SCAN+rVV10": 2.74, "HSE06": 3.53}}}, "changes": {"from": "AlN with Sc on 16.7% of the cation sites, stress-free", "the barrier to uniform reversal by the layered hexagonal structure, in meV per formula unit": {"r²SCAN+rVV10": 60.3, "r²SCAN": 59.6, "PBEsol": 46.9, "LDA": 49.3, "HSE06": 58.5, "methods_agree_on_the_sign": "yes"}, "the barrier on the lowest free path found, in meV per formula unit": {"r²SCAN+rVV10": -21.0, "r²SCAN": -22.7, "PBEsol": -18.0, "LDA": -16.8, "HSE06": -23.2, "methods_agree_on_the_sign": "yes"}, "the polarisation that reverses by the layered hexagonal structure, in μC/cm²": {"r²SCAN+rVV10": -7.2, "r²SCAN": -7.3, "PBEsol": -7.5, "LDA": -7.4, "methods_agree_on_the_sign": "yes"}}, "r²SCAN+rVV10_structure_at_the_top_by_the_layered_hexagonal_structure": {"cell_A": [[10.359, 0.0, 0.0], [0.0, 11.962, 0.0], [0.0, 0.0, 8.685]], "fractional_positions": {"Al": "0.0060 0.9949 0.9724; 0.1700 0.2320 0.9884; 0.0050 0.1525 0.2226; 0.1693 0.4009 0.2208; 0.0022 0.9937 0.4709; 0.1682 0.2351 0.4566; 0.0054 0.1445 0.7223; 0.0043 0.4841 0.9937; 0.1684 0.7608 0.9553; 0.1711 0.9260 0.2179; 0.0031 0.4930 0.4573; 0.1679 0.7581 0.4877; 0.9936 0.6777 0.7230; 0.1665 0.9219 0.7251; 0.3314 0.0017 0.9714; 0.5005 0.2439 0.9727; 0.3401 0.1653 0.2190; 0.4940 0.4061 0.2249; 0.5032 0.2441 0.4704; 0.3376 0.1569 0.7252; 0.3296 0.4941 0.9806; 0.4972 0.7672 0.9666; 0.4983 0.9292 0.2209; 0.4966 0.7675 0.4753; 0.5010 0.9265 0.7215; 0.8444 0.2298 0.9792; 0.6661 0.1639 0.2284; 0.6679 0.0022 0.4711; 0.8456 0.2246 0.4674; 0.6685 0.1572 0.7164; 0.8321 0.7691 0.9560; 0.8332 0.9325 0.2260; 0.6293 0.5242 0.4684; 0.8283 0.7660 0.4851; 0.6609 0.6915 0.7112; 0.8343 0.9265 0.7161", "La": "0.1462 0.3976 0.7242; 0.9993 0.6781 0.2203; 0.8125 0.4058 0.7143; 0.6724 0.5098 0.9713", "Sc": "0.3316 0.0019 0.4721; 0.4895 0.4098 0.7167; 0.3375 0.6757 0.2167; 0.3267 0.4994 0.4601; 0.3383 0.6723 0.7239; 0.6669 0.0028 0.9723; 0.8327 0.3948 0.2364; 0.6614 0.6895 0.2289", "N": "0.0045 0.9939 0.2227; 0.1705 0.2353 0.2197; 0.0102 0.1524 0.4650; 0.1595 0.4007 0.4498; 0.0018 0.9901 0.7224; 0.1685 0.2077 0.7259; 0.0069 0.1540 0.9815; 0.1695 0.4044 0.9974; 0.0092 0.4827 0.2217; 0.1846 0.7747 0.2188; 0.0008 0.6706 0.4952; 0.1582 0.9146 0.4757; 0.9818 0.5234 0.7331; 0.1616 0.7620 0.7262; 0.9947 0.6829 0.9499; 0.1701 0.9225 0.9679; 0.3331 0.0060 0.2174; 0.5041 0.2445 0.2252; 0.3374 0.1754 0.4694; 0.4984 0.4065 0.4666; 0.3354 0.9978 0.7274; 0.5028 0.2322 0.7217; 0.3387 0.1633 0.9772; 0.4828 0.4031 0.9812; 0.3327 0.4900 0.2171; 0.4956 0.7746 0.2216; 0.3352 0.6805 0.4740; 0.5094 0.9237 0.4707; 0.3305 0.5014 0.7289; 0.5049 0.7711 0.7208; 0.3373 0.6687 0.9708; 0.4881 0.9234 0.9736; 0.6645 0.0054 0.2283; 0.8371 0.2193 0.2295; 0.6677 0.1649 0.4732; 0.8689 0.3863 0.4660; 0.6658 0.9989 0.7169; 0.8416 0.2098 0.7198; 0.6687 0.1774 0.9728; 0.8639 0.3864 0.9897; 0.6534 0.5019 0.2502; 0.8180 0.7816 0.2295; 0.6594 0.6876 0.4760; 0.8336 0.9285 0.4753; 0.6332 0.5335 0.6913; 0.8278 0.7654 0.7123; 0.6657 0.7033 0.9628; 0.8451 0.9240 0.9700"}}, "run_times": ["one route's r²SCAN+rVV10 relaxations and elastic bands in our DFT code, with starts and steps from PET-MAD (96 atoms): 1,152 s on 8 vCPUs (AMD EPYC).", "a search for paths with PET-MAD, and its r²SCAN+rVV10 saddles in our DFT code, 2 runs (96 atoms): 2,560 to 3,979 s each on 16 vCPUs (AMD EPYC, Intel Xeon).", "r²SCAN+rVV10 single points in our DFT code, with a search for lower electronic states and Bader charges (96 atoms): 429 s on 16 vCPUs (Intel Xeon).", "the phases, bands and saddle relaxed again in r²SCAN, in our DFT code, with steps from PET-MAD (96 atoms): 595 s on 8 vCPUs (AMD EPYC).", "r²SCAN single points in our DFT code, with a search for lower electronic states (96 atoms): 200 s on 16 vCPUs (AMD EPYC).", "the phases, bands and saddle relaxed again in PBEsol, in our DFT code, with steps from PET-MAD (96 atoms): 481 s on 8 vCPUs (AMD EPYC).", "PBEsol single points in our DFT code, with a search for lower electronic states (96 atoms): 45 s on 16 vCPUs (AMD EPYC).", "the phases, bands and saddle relaxed again in LDA, in our DFT code, with steps from PET-MAD (96 atoms): 577 s on 8 vCPUs (AMD EPYC).", "LDA single points in our DFT code, with a search for lower electronic states (96 atoms): 40 s on 16 vCPUs (AMD EPYC).", "HSE06 single points in our DFT code, with a search for lower electronic states (96 atoms): 47 s on one H200.", "r²SCAN+rVV10 single points in our DFT code, with a search for lower electronic states and Berry phases (96 atoms): 277 s on 16 vCPUs (AMD EPYC).", "r²SCAN single points in our DFT code, with a search for lower electronic states and Berry phases (96 atoms): 251 s on 16 vCPUs (Intel Xeon).", "PBEsol single points in our DFT code, with a search for lower electronic states and Berry phases (96 atoms): 61 s on 16 vCPUs (AMD EPYC).", "LDA single points in our DFT code, with a search for lower electronic states and Berry phases (96 atoms): 81 s on 16 vCPUs (AMD EPYC)."]}